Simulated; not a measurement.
{"formula": "Li2ZrCl6", "space_group": "R-3", "property": "refractive index and optical absorption", "method": {"name": "r²SCAN+rVV10 by independent particles, moved to HSE06's gap, without excitons, local fields, phonons or spin–orbit coupling", "program": "dft", "known_error": "In our tests on 54 crystals with direct gaps over 1.2 eV, it missed the refractive index measured below the gap by 3% on average, while Abbe numbers were about a quarter too high, and absorption near the edge was often only half the measured."}, "notes": ["Local fields would lower the index and the absorption most for light polarised perpendicular to its layers. In our tests on four layered semiconductors, that index less the one within the layers was 0.2 to 0.6 too high, so a large birefringence may be half the real one, and a small one many times too small or of the wrong sign.", "The onsets rest on HSE06's gap, which is too narrow in such halides, and leave out excitons, which lower a real edge and so take back part of that error. In our tests on five, that gap lay from 1.5 eV under the measured edge of absorption to 0.3 above it.", "The remaining notes are on the crystal's structure and ground state.", "The gap of a halide in r²SCAN+rVV10 is typically 25 to 35% too narrow, by our tests."], "values": {"refractive_index_at_long_wavelengths": 1.85, "electronic_permittivity": 3.41, "refractive_index_at_589_nm": 1.89, "refractive_index_at_589_nm_by_polarisation": {"across c": 1.9, "along c": 1.87}, "birefringence_at_long_wavelengths": 0.028, "birefringence_at_589_nm": 0.03, "abbe_number": 27, "onset_of_direct_absorption_at_1_per_μm_eV": 4.94, "onset_above_band_gap_eV": 0.11, "onset_of_direct_absorption_at_10_per_μm_eV": 5.09, "direct_absorption_at_589_nm_per_μm": 0, "efficiency_of_an_ideal_solar_cell_0.5_μm_thick_by_direct_absorption_percent": 0.0}, "structure": {"cell": {"a": 6.308, "c": 17.493}, "sites": [["Li", "6c", 0, 0, 0.3331], ["Zr", "3a", 0, 0, 0], ["Cl", "18f", 0.0009, 0.3246, 0.0798]], "relaxed_in": "r²SCAN+rVV10", "starting_structure": "a calculated one, made by putting other elements into a structure from the Materials Project or the Crystallography Open Database and relaxing it with the learned potential PET-OMat"}, "ground_state": {"method": "r²SCAN+rVV10", "program": "dft", "energy_above_hull_meV_per_atom": 0, "magnetic_order": "none"}, "notes_on_the_results": {"notes": ["Every transition is moved up by 0.90 eV, which makes the least direct gap 4.93 eV, as in HSE06. The band gap in HSE06 is 4.83 eV, and without phonons nothing is absorbed between the two.", "The transition across r²SCAN+rVV10's least direct gap, at Γ, is weak: its Kane energy 2|p|²/m is 0.58 eV, as a mean over polarisations (0.00 across c and 1.8 along c). The first transition at that point whose mean Kane energy is 1 eV or more lies 0.38 eV higher.", "Some polarisation reaches 1 per μm at 4.93 eV, and at 5.02 eV all of them do, a spread of 0.09 eV. By axis, it is first reached at 5.02 eV across c and 4.93 eV along c.", "Up to 12 eV, the mean ε₂, smoothed by 0.1 eV, has 5 peaks, of which the lowest in energy and the most prominent are 4.7 at 5.4 eV, 4.4 at 5.8 eV, 3.8 at 8.1 eV and 3.5 at 8.6 eV."]}, "run_times": {"this_property": ["HSE06 single point with band energies (9 atoms, 3×3×3 k-mesh, bands at 4 k-points): 10 s on 16 vCPUs (AMD EPYC).", "r²SCAN+rVV10 single point with independent-particle optics (9 atoms, 98 k-points, 74 bands, k·p interpolation between the k-points): 55 s on 4 vCPUs (Intel Xeon).", "r²SCAN+rVV10 single point with independent-particle optics (9 atoms, 98 k-points, 1 k-point for the optics, 25 empty bands): 22 s on 4 vCPUs (Intel Xeon).", "Together these used 7.8 vCPU-minutes."]}}